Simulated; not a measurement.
{"formula": "Tb2Au2In", "space_group": "P4/mbm", "property": "electric field gradients and quadrupole couplings", "method": {"name": "r²SCAN", "program": "our DFT code", "known_error": "These runs use's own PAW data, which differ from the ground state's."}, "notes": ["The gradients are for atoms at rest. Vzz is the tensor's principal value of largest size. A coupling is the size of eQVzz/h, for the isotope's tabulated quadrupole moment Q (Stone, IAEA, INDC(NDS)-0833, 2021).", "Spin–orbit coupling is left out, which can move the gradients at and beside Au and In. In our tests it moved some heavy elements' by next to nothing, and Bi's in Bi₂Se₃ by over half.", "In our tests on five metals of lanthanides with 4f in the core, each relaxed in both codes, our DFT code's and VASP's gradients at atoms other than the lanthanide and Pt differed by up to a quarter, and small ones and their asymmetries by more.", "Any hyperfine field from the 4f moments of Tb is left out.", "The remaining notes are on the crystal's structure and ground state.", "Tb is calculated as trivalent, with its 4f electrons held in the core, so their moment and levels are left out. Its PAW file is pslibrary's, regenerated with an added f projector that was set by agreement with VASP.", "The ground state's values with spin–orbit coupling are our DFT code's without it, plus the changes that VASP finds in r²SCAN, since our DFT code can't add it with our PAW files that hold 4f electrons in the core."], "caution": "Some of these results are doubtful; see the notes after them.", "values": {"sites": {"Tb": {"Vzz_1e21_V_per_m2": null}, "Au": {"Vzz_1e21_V_per_m2": 21.4, "asymmetry": 0.53, "Vzz_axis": "along c", "isotope": "197Au", "quadrupole_coupling_size_MHz": 283, "highest_NQR_line_MHz": 148}, "In": {"Vzz_1e21_V_per_m2": 6.87, "asymmetry": 0.0, "isotope": "115In", "quadrupole_coupling_size_MHz": 128, "highest_NQR_line_MHz": 21.4}}}, "structure": {"cell": {"a": 7.932, "c": 3.724}, "sites": [["Tb", "4g", 0.17, 0.67, 0], ["Au", "4h", 0.3718, 0.8718, 0.5], ["In", "2b", 0, 0, 0.5]], "relaxed_in": "r²SCAN", "starting_structure": "a calculated one from the Materials Project"}, "ground_state": {"method": "r²SCAN", "program": "our DFT code", "energy_above_hull_meV_per_atom": 0, "magnetic_order_without_4f_moments": "none"}, "notes_on_the_results": {"notes": ["In 10²¹ V/m², Vzz comes out as +9.55 (asymmetry 0.74) at Tb. That isn't given as a value, since the 4f electrons are frozen as a round shell, which leaves out their own gradient.", "By Löwdin's projections in our DFT code, Au's d orbitals hold 9.56 electrons, and dxy + dx²−y² − (dxz + dyz)/2 − dz² is 0.00, with z along the axis of Vzz. These counts move charge from anions to cations, so they compare only between sites with like neighbours, and to about 0.03 electron. A positive imbalance makes Vzz more positive, but uneven p orbitals, which aren't counted, often outweigh it.", "The gradient at Au is less sure than the known error says. Those of linear gold(I) were 11 to 38% too small, and those of square-planar gold(III) up to 1.9 mm/s off, most of all where the measured one is near zero.", "At In, a coarser mesh of k-points may change the gradient by up to a quarter, or by 0.04 × 10²¹ V/m² where it is small."]}, "run_times": {"this_property": ["Our DFT code, r²SCAN single point with electric field gradients (10 atoms, 1,782 k-points): 3.4 min on 4 vCPUs (Intel Xeon).", "Our DFT code, r²SCAN single point with electric field gradients on a coarser k-mesh as a check (10 atoms, 792 k-points): 31 s on 4 vCPUs (Intel Xeon).", "Our DFT code, r²SCAN single point (10 atoms, 400 k-points): 33 s on 4 vCPUs (AMD EPYC).", "Together these used 18 vCPU-minutes."]}}